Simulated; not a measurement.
{"formula": "TmInSnCl6", "space_group": "P312", "property": "effective masses", "method": {"name": "r²SCAN+rVV10 without spin–orbit coupling or phonons, as the bare bands' conductivity masses, averaged over each edge's carriers at 300 K", "program": "Our DFT code and BoltzTraP2 26.3.1", "known_error": "We have no test with 4f electrons in the core, and in our tests against HSE06 with spin–orbit coupling, r²SCAN's mean masses were 8% off for the electrons of 12 semiconductors and 13% off for the holes of nine, which were mostly too light."}, "notes": ["A carrier's mass is the harmonic mean over directions.", "The distance to the next band is the least at one k-point, among the states within 0.1 eV of the edge.", "Spin–orbit coupling on its heavy atoms can change the masses markedly.", "Real 4f levels, which are left out, can lie within the gap, and then take the place of a band edge.", "The remaining notes are on the crystal's structure and ground state.", "Tm is calculated as trivalent, with its 4f electrons held in the core, so their moment and levels are left out. Its PAW file is pslibrary's, regenerated with an added f projector that was set by agreement with VASP.", "Tm's empty 4f level may really lie below the conduction band, and narrow the gap.", "The gap in r²SCAN+rVV10 is usually too narrow, unless a real 4f level lies inside it.", "With spin–orbit coupling a gap in r²SCAN+rVV10 is usually too narrow, so it needn't be nearer the real one than the gap without.", "The ground state's values with spin–orbit coupling are our DFT code's without it, plus the changes that VASP finds in r²SCAN, since our DFT code can't add it with our PAW files that hold 4f electrons in the core."], "caution": "The crystal's structure or ground state is in some doubt; see the notes after the results.", "values": {"electron_mass_mₑ": 1.5, "electron_masses_by_direction_mₑ": {"in the ab plane": 1.4, "along c": 1.5}, "electron_density_of_states_mass_mₑ": 2.3, "effective_density_of_conduction_states_at_300_K_per_cm3": 8.5e+19, "conduction_bottom_at": "Γ", "distance_to_the_next_conduction_band_eV": 0.13, "hole_mass_mₑ": 1.6, "hole_masses_by_direction_mₑ": {"in the ab plane": 1.3, "along c": 3.7}, "hole_density_of_states_mass_mₑ": 1.9, "effective_density_of_valence_states_at_300_K_per_cm3": 6.3e+19, "valence_top_at": "Γ", "distance_to_the_next_valence_band_eV": 0.89}, "structure": {"cell": {"a": 7.145, "c": 6.366}, "sites": [["Tm", "1a", 0, 0, 0], ["In", "1d", "1/3", "2/3", 0.5], ["Sn", "1e", "2/3", "1/3", 0], ["Cl", "6l", 0.3089, 0.0242, 0.235]], "relaxed_in": "r²SCAN+rVV10", "starting_structure": "a calculated one from the Alexandria database"}, "ground_state": {"method": "r²SCAN+rVV10", "program": "our DFT code", "energy_above_hull_meV_per_atom": 53, "magnetic_order_without_4f_moments": "none"}, "notes_on_the_results": {"notes": ["The remaining notes are on the crystal's structure and ground state.", "The ground state's band edges weren't searched for again with spin–orbit coupling, so its gap with that may be too wide."]}, "run_times": {"this_property": ["Our DFT code, r²SCAN+rVV10 single point with band energies (9 atoms, 4×4×4 k-mesh, bands at 37 k-points): 22 s on 4 vCPUs (Intel Xeon).", "Our DFT code, r²SCAN+rVV10 single point with band energies, 4 runs (9 atoms, 4×4×4 k-mesh): from 6 s (bands at 162 k-points) to 39 s (bands at 320 k-points) on 16 vCPUs, summing to 99 s.", "BoltzTraP2, band interpolation and Boltzmann transport (9 atoms, 5 bands, 251 irreducible k-points): 4 s on 4 vCPUs (Intel Xeon).", "Together these used 28 vCPU-minutes."]}}